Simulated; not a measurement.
{"formula": "Sc4CuIn3", "space_group": "P4/mmm", "property": "altermagnetism and spin splitting", "method": {"name": "r²SCAN", "program": "dft", "known_error": "Its classing of a given order agreed with a second analysis for all 137 antiferromagnets in our tests, so it is as sure as the calculated order and structure."}, "notes": ["The remaining notes are on the crystal's structure and ground state.", "r²SCAN can give a metal moments that are too large, or that the real one lacks, and can choose the wrong order."], "caution": "The crystal's structure or ground state is in some doubt; see the notes after the results.", "structure": {"cell": {"a": 3.271, "c": 15.702}, "sites": [["Sc", "2g", 0, 0, 0.0999], ["Sc", "2g", 0, 0, 0.366], ["Cu", "1c", 0.5, 0.5, 0], ["In", "1d", 0.5, 0.5, 0.5], ["In", "2h", 0.5, 0.5, 0.2325]], "relaxed_in": "r²SCAN", "starting_structure": "a calculated one from the Alexandria database"}, "values": {"is_altermagnet": false, "largest_spin_moment_within_a_sphere_μB": 0.37}, "ground_state": {"method": "r²SCAN", "program": "dft", "energy_above_hull_meV_per_atom": 19, "magnetic_order": "antiferromagnetic", "kind_of_order_is_decided_in_this_method": false}, "notes_on_the_results": {"notes": ["In the calculated order, spins are parallel out to 3.27 Å, and opposed in all of the Sc2–Sc2 pairs at 4.21 Å and in none at 4.63 Å. An element's sites are numbered as they come in the structure. The real crystal's pattern can be another.", "It isn't an altermagnet, since an inversion takes one spin's atoms to the other's, which makes the two spins' bands the same at every k-point. None of the orders that were searched is one.", "The remaining notes are on the crystal's structure and ground state.", "The magnetic order is undecided, since the lowest states are too close to rank with confidence."]}}